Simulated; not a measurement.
{"series": "Guests making the same hops into vacancies of amorphous Ni₅₀Zr₅₀, in which only the guest changes", "guest": "W", "host": "amorphous Ni₅₀Zr₅₀", "what": "One W atom on a site of Ni or Zr, hopping into a vacancy of that site's element beside it. A real glass needn't diffuse by vacancies, which can close up, above all when it's warm.", "method": "Plane-wave PAW DFT in our DFT code, in neutral cells at the host's own lattice, with a Gaussian smearing of 0.1 eV and no vibrational terms. r²SCAN relaxed the atoms to about 0.025 eV/Å, and ran climbing-image elastic bands to 0.06, at the one k-point (¼, ¼, ¼) and without the program's default test that a top has only one unstable direction. Its energies are single points with a search for lower electronic states, on a shifted 2×2×2 mesh, with a smooth cutoff centred on 510 eV, and are extrapolated to no smearing. PBEsol and RPBE have the same structures, scaled to the host's volume in that functional, with no relaxation or search of their own, so a very low barrier can come out negative. They start from r²SCAN's state, or for a foreign guest from V to Ni afresh, with a moment on it.", "search": "The learned potential PET-MAD-S 1.6 tried 96 random vacancies, each with up to three of its nearest like atoms. 54 stayed open at both ends of a hop with a barrier, and each took its easiest such hop. r²SCAN ran 12 of them for the host's own atom, and these are among those that it confirmed. So they aren't a fair sample of all its sites, and probably favour that atom over a guest. A guest starts from that atom's band. The potential also relaxed three bowed paths for it, and r²SCAN ran the lowest that went another way, if that was about as low. Other neighbours' hops, and the vacancy's way back round the guest, weren't tried.", "definitions": "The substitution energy is that of exchanging a host atom for the guest, with both elements as reservoirs. It and the binding count from any lower state to which the host relaxed once its atom was put back (host_settled_by_eV). A vacancy's formation energy is against its own element too. The binding is positive where the guest makes the vacancy cheaper to form. The barrier is the path's top over its start. The activation over the host's own atom is the guest's barrier, less that atom's on the same hop and less the binding. An element's reference is its crystal, relaxed in each functional: body-centred cubic W; face-centred cubic Ni (μB an atom: 0.7 in r²SCAN, 0.6 in PBEsol, 0.7 in RPBE); hexagonal close-packed Zr. A rate is (kT/h) exp(−barrier/kT), with that prefactor assumed, for a guest that is already at the start. It ignores the hop back, and so is no rate of diffusion. Neighbours lie within 0.45 Å of the sum of the two covalent radii. Charges and volumes are Bader's, and are null where the program warned of unstable basins at or beside the guest, and for Be, whose charges proved erratic. Moments are Hirshfeld's, and in a host that is otherwise no magnet a small one on the cell alone may be an artefact. atoms_near lists those within 3.6 Å of the guest, by their x, y and z from it in Å. band is at the one k-point, and gives each image's distance of the guest from its start in Å, and its energy in eV. Of the other bands, an unfinished one was usually stopped as too high, so its top is no saddle, and one to no well ends under 0.05 eV below its top. band's_warnings are the program's own codes. estimated_change_at_a_relaxed_volume_eV comes from the pressures and the bulk modulus, and isn't included in any value.", "lab_check": "This missed its check. In 14 cases in glasses of metals alone, changes between guests in the main method's mean activation over the host's own atom were set against those in measured activation energies of diffusion (Hahn et al., 1987; Dörner and Mehrer, 1991; Sharma et al., 1994; Faupel et al., 2003). They were off by a mean of 0.28 eV, or 99% of their measured size, and 3 of the 6 over 0.3 eV had the right sign. No barrier, binding, substitution energy or vacancy's energy was checked by itself.", "known_errors": "Sites differ, and one guest's barriers in one host scatter by a median 60% of their mean. A missed path leaves a barrier too high. Twice as many bowed paths from another seed moved 48 barriers by a mean of 0.000 eV (0.0% of their mean size). Going from the one k-point to the mesh moved 1309 barriers of voids and vacancies by a mean of 0.05 eV (5% of their mean size), and a 3×3×3 mesh then moved 16 voids' barriers by a mean of 0.02 eV (1% of their mean size). VASP's r²SCAN, on the same structures, differed from 23 barriers by a mean of 0.005 eV (0.5% of their mean size). The test of a top's order left 13 voids' barriers unchanged, 12 of them in metallic glasses. Three more, in trial cells of nitrides, gave no comparison, as the repeat found a lower start. No larger cell was tried.", "the_host": {"cells": "3 periodic cells with no surface, chosen from four or five for a low energy and no strong Bragg peak, though so small a cell can be partly ordered or demixed. Learned potentials quenched them from the melt (NEP89, under 1 GPa, at about 1, 20 and 30 K/ps). The learned PET-MAD-S 1.6 annealed each briefly and kept whichever of 380 or more local disturbances, swaps of unlike atoms among them, lowered it, and r²SCAN relaxed it to about zero stress. Such a glass can still settle further, and a deposited film can be more porous, less pure or crystalline.", "atoms_in_a_cell": {"Ni": 50, "Zr": 50}, "in_r²SCAN_without_spin": {"density_g_cm3": 7.52, "one_cell's_rough_bulk_modulus_GPa": 140, "states_at_the_Fermi_level_per_eV_and_atom": 0.84, "mean_Bader_charges_e": {"Ni": -1.28, "Zr": 1.28}}}, "over_the_hops": {"on_Ni_sites": {"substitution_energy_eV": {"count": 2, "mean": {"r²SCAN": 1.88, "PBEsol": 1.76, "RPBE": 1.74}, "r²SCAN's_range": [1.82, 1.95], "r²SCAN's_standard_error": 0.06, "methods'_agreement_beyond_0.05_eV": {"on_each_member's_sign": {"agree": 2, "disagree": 0}, "on_each_pair's_order": {"agree": 1, "disagree": 0}}}, "binding_to_the_vacancy_eV": {"count": 1, "mean": {"r²SCAN": -0.07, "PBEsol": -0.22, "RPBE": -0.22}, "methods'_agreement_beyond_0.05_eV": {"on_each_member's_sign": {"agree": 1, "disagree": 0}}}, "barrier_eV": {"count": 1, "mean": {"r²SCAN": 0.73, "PBEsol": 0.61, "RPBE": 0.62}, "methods'_agreement_beyond_0.05_eV": {"on_each_member's_sign": {"agree": 1, "disagree": 0}}}, "activation_over_the_host's_own_atom_eV": {"count": 1, "mean": {"r²SCAN": 0.2, "PBEsol": 0.24, "RPBE": 0.27}, "methods'_agreement_beyond_0.05_eV": {"on_each_member's_sign": {"agree": 1, "disagree": 0}}}}, "on_Zr_sites": {"substitution_energy_eV": {"count": 2, "mean": {"r²SCAN": 1.09, "PBEsol": 1.01, "RPBE": 1.04}, "r²SCAN's_range": [0.8, 1.39], "r²SCAN's_standard_error": 0.3, "methods'_agreement_beyond_0.05_eV": {"on_each_member's_sign": {"agree": 2, "disagree": 0}, "on_each_pair's_order": {"agree": 1, "disagree": 0}}}, "binding_to_the_vacancy_eV": null, "barrier_eV": null, "activation_over_the_host's_own_atom_eV": null}}, "hops": [{"hop": 1, "cell": 1, "between_sites_of": "Ni", "no_barrier": "From both sites the guest relaxed to within 1 Å of one place, so it makes no hop between them.", "no_binding": "The guest's places with and without the vacancy are 1.6 Å apart, so the difference between two sites might count as binding.", "doubts": ["At the start, the guest lies over 1 Å from its place in the hop of the host's own atom."], "substitution_energy_eV": {"r²SCAN": 1.95, "PBEsol": 1.85, "RPBE": 1.83}, "barrier_of_the_host's_own_atom_eV": {"r²SCAN": 0.18, "PBEsol": 0.24, "RPBE": 0.22}, "vacancy's_formation_energy_with_no_guest_eV": {"r²SCAN": 1.71, "PBEsol": 1.78, "RPBE": 1.68}, "in_r²SCAN": {"with_no_vacancy": {"distance_from_the_site_Å": 0.3, "neighbours": {"Ni": {"count": 3, "shortest_Å": 2.34, "mean_Å": 2.77}, "Zr": {"count": 8, "shortest_Å": 2.68, "mean_Å": 2.94}}, "charge_e": -1.47, "volume_Å³": 24.6, "moment_μB": 0.0}, "at_the_start": {"neighbours": {"Ni": {"count": 2, "shortest_Å": 2.8, "mean_Å": 2.85}, "Zr": {"count": 9, "shortest_Å": 2.77, "mean_Å": 3.05}}, "charge_e": -1.62, "volume_Å³": 28.1, "moment_μB": 0.0, "atoms_near": "Zr 0.61 0.52 -2.66; Ni 0.55 2.27 1.55; Zr 0.00 -0.81 2.70; Zr -1.93 1.62 1.29; Zr -0.58 -2.28 -1.60; Zr 2.40 1.61 -0.06; Ni -0.24 -2.71 1.01; Zr -2.36 0.52 -1.85; Zr -2.88 -1.18 0.70; Zr -0.29 3.15 -0.98; Ni 2.28 0.68 2.48"}}}, {"hop": 2, "cell": 1, "between_sites_of": "Zr", "no_barrier": "Beside this guest, a host atom (Zr) moved into the vacancy, so the guest doesn't make this hop.", "no_binding": "The vacancy didn't stay open beside this guest.", "substitution_energy_eV": {"r²SCAN": 1.39, "PBEsol": 1.3, "RPBE": 1.32}, "barrier_of_the_host's_own_atom_eV": {"r²SCAN": 0.15, "PBEsol": 0.15, "RPBE": 0.18}, "vacancy's_formation_energy_with_no_guest_eV": {"r²SCAN": 2.95, "PBEsol": 3.17, "RPBE": 2.8}, "in_r²SCAN": {"with_no_vacancy": {"distance_from_the_site_Å": 0.1, "neighbours": {"Ni": {"count": 6, "shortest_Å": 2.41, "mean_Å": 2.7}, "Zr": {"count": 8, "shortest_Å": 3.03, "mean_Å": 3.17}}, "charge_e": -0.19, "volume_Å³": 20.4, "moment_μB": 0.0}, "at_the_start": {"neighbours": {"Ni": {"count": 5, "shortest_Å": 2.34, "mean_Å": 2.52}, "Zr": {"count": 7, "shortest_Å": 2.94, "mean_Å": 3.17}}, "charge_e": -0.26, "volume_Å³": 21.0, "moment_μB": 0.0, "atoms_near": "Ni -2.32 0.22 0.17; Ni 2.14 0.51 1.04; Ni 1.06 2.23 -0.60; Ni -0.71 -2.49 -0.17; Ni 0.82 -1.74 -1.89; Zr -0.75 0.07 -2.84; Zr 1.95 -2.15 0.78; Zr 0.39 0.09 2.98; Zr 2.63 0.25 -1.66; Zr -1.55 2.77 -0.14; Zr -2.05 -1.82 1.85; Ni -1.54 2.08 2.42"}}}, {"hop": 3, "cell": 2, "between_sites_of": "Zr", "no_barrier": "Beside this guest, a host atom (Ni) moved into the vacancy, so the guest doesn't make this hop.", "no_binding": "The vacancy didn't stay open beside this guest.", "substitution_energy_eV": {"r²SCAN": 0.8, "PBEsol": 0.73, "RPBE": 0.76}, "barrier_of_the_host's_own_atom_eV": {"r²SCAN": 0.14, "PBEsol": 0.2, "RPBE": 0.16}, "vacancy's_formation_energy_with_no_guest_eV": {"r²SCAN": 1.67, "PBEsol": 1.68, "RPBE": 1.5}, "in_r²SCAN": {"with_no_vacancy": {"distance_from_the_site_Å": 0.1, "neighbours": {"Ni": {"count": 6, "shortest_Å": 2.53, "mean_Å": 2.67}, "Zr": {"count": 7, "shortest_Å": 2.71, "mean_Å": 3.11}}, "charge_e": -0.47, "volume_Å³": 20.4, "moment_μB": 0.0}, "at_the_start": {"neighbours": {"Ni": {"count": 7, "shortest_Å": 2.51, "mean_Å": 2.66}, "Zr": {"count": 6, "shortest_Å": 2.71, "mean_Å": 3.12}}, "charge_e": -0.32, "volume_Å³": 19.7, "moment_μB": 0.0, "atoms_near": "Ni 2.34 0.66 -0.62; Ni 0.44 2.02 -1.48; Ni 0.64 -2.06 1.40; Ni 1.75 0.17 1.90; Ni -0.74 -0.47 2.53; Zr 0.39 2.30 1.38; Ni 0.82 -0.12 -2.74; Zr 0.81 -2.36 -1.41; Zr -1.94 -0.18 -2.11; Ni -1.62 -2.38 -0.34; Zr -3.00 -0.55 0.93; Zr -2.40 2.31 -0.13; Ni -2.06 1.54 2.37"}}}, {"hop": 4, "cell": 3, "between_sites_of": "Ni", "barrier_eV": {"r²SCAN": 0.73, "PBEsol": 0.61, "RPBE": 0.62}, "end_over_start_eV": {"r²SCAN": 0.01, "PBEsol": -0.02, "RPBE": -0.03}, "substitution_energy_eV": {"r²SCAN": 1.82, "PBEsol": 1.67, "RPBE": 1.65}, "binding_to_the_vacancy_eV": {"r²SCAN": -0.07, "PBEsol": -0.22, "RPBE": -0.22}, "activation_over_the_host's_own_atom_eV": {"r²SCAN": 0.2, "PBEsol": 0.24, "RPBE": 0.27}, "barrier_of_the_host's_own_atom_eV": {"r²SCAN": 0.6, "PBEsol": 0.59, "RPBE": 0.57}, "vacancy's_formation_energy_with_no_guest_eV": {"r²SCAN": 1.24, "PBEsol": 1.26, "RPBE": 1.25}, "log10_of_the_hop's_rate_per_s": {"100 °C": {"r²SCAN": 3.0, "PBEsol": 4.6, "RPBE": 4.5, "spread": 1.6}, "400 °C": {"r²SCAN": 7.7, "PBEsol": 8.6, "RPBE": 8.5, "spread": 0.9}}, "host_settled_by_eV": {"r²SCAN": 0.12}, "in_r²SCAN": {"with_no_vacancy": {"distance_from_the_site_Å": 0.3, "neighbours": {"Ni": {"count": 2, "shortest_Å": 2.9, "mean_Å": 2.92}, "Zr": {"count": 8, "shortest_Å": 2.66, "mean_Å": 2.81}}, "charge_e": -1.89, "volume_Å³": 26.1, "moment_μB": 0.0}, "at_the_start": {"neighbours": {"Ni": {"count": 1, "shortest_Å": 3.04, "mean_Å": 3.04}, "Zr": {"count": 9, "shortest_Å": 2.68, "mean_Å": 2.99}}, "charge_e": -2.11, "volume_Å³": 29.6, "moment_μB": 0.0, "atoms_near": "Zr -1.68 -1.73 1.17; Zr 0.47 -2.15 -1.53; Zr 1.87 1.43 1.33; Zr -2.06 1.51 0.94; Zr 1.71 1.33 -1.81; Zr -2.43 -0.49 -1.56; Ni -0.05 3.01 0.40; Zr 1.49 -1.54 2.22; Zr -1.15 2.54 -2.16"}, "at_the_top": {"neighbours": {"Ni": {"count": 1, "shortest_Å": 3.08, "mean_Å": 3.08}, "Zr": {"count": 9, "shortest_Å": 2.63, "mean_Å": 3.0}}, "charge_e": -1.82, "volume_Å³": 28.2, "moment_μB": 0.0, "atoms_near": "Zr -1.01 -0.80 -2.29; Zr 0.28 -0.77 2.54; Zr 0.58 2.46 0.91; Zr -2.69 -0.64 0.51; Zr 2.45 0.20 -1.48; Zr -0.61 -2.88 0.24; Ni 2.56 0.57 1.62; Zr 0.15 2.34 -2.14; Zr 2.36 -2.52 0.32; Ni 1.54 -2.22 -2.22"}, "moving_most_across_the_top": "the guest", "at_the_end": {"neighbours": {"Ni": {"count": 3, "shortest_Å": 2.63, "mean_Å": 2.92}, "Zr": {"count": 10, "shortest_Å": 2.7, "mean_Å": 3.12}}, "charge_e": -1.58, "volume_Å³": 26.4, "moment_μB": 0.0}, "jump_Å": 2.9, "neighbours_left_behind": 5, "other_atoms_that_moved_over_1_Å": ["Zr 1.0"], "band": [[0.0, 0.0], [0.4, 0.18], [1.0, 0.53], [1.4, 0.38], [1.5, 0.43], [1.8], [2.1, 0.48], [2.5, 0.28], [2.8, 0.05], [2.9, -0.03]], "moved_with_spin": false, "rise_in_the_cell's_pressure_from_start_to_top_GPa": -0.06, "estimated_change_at_a_relaxed_volume_eV": {"barrier": 0.0}}}], "run_times": ["r²SCAN relaxations and elastic bands in our DFT code, for a hop into a vacancy, 3 runs (99 atoms): 35 to 52 s each on one H200.", "searches for lower electronic states, and single points in r²SCAN, PBEsol and RPBE, in our DFT code, 7 runs (99 to 100 atoms): 38 to 144 s each on one H200.", "a search for paths on the learned potential PET-MAD-S 1.6, 4 runs (99 atoms): 199 to 605 s each on 4 vCPUs (AMD EPYC, Intel Xeon).", "r²SCAN relaxations and elastic bands in our DFT code, for a hop into a vacancy, 5 runs (99 atoms): 18 to 117 s each on one H100.", "searches for lower electronic states, and single points in r²SCAN, PBEsol and RPBE, in our DFT code, 9 runs (99 to 100 atoms): 40 to 137 s each on one H100.", "r²SCAN relaxations in our DFT code, of a guest on the host's site, 4 runs (100 atoms): 258 to 663 s each on 8 vCPUs (AMD EPYC, Intel Xeon).", "r²SCAN relaxation of an element's crystal in our DFT code, 3 runs (1 to 2 atoms): 7 to 12 s each on 8 vCPUs (AMD EPYC).", "PBEsol relaxation of an element's crystal in our DFT code, 3 runs (1 to 2 atoms): 7 to 8 s each on 8 vCPUs (AMD EPYC).", "RPBE relaxation of an element's crystal in our DFT code, 3 runs (1 to 2 atoms): 8 to 9 s each on 8 vCPUs (AMD EPYC)."]}